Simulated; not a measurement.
{"film": "Ni", "face": "Ni(111)", "precursor": "Ni(CH2CHCH2)Cp", "co_reactants": ["CH3CH(CH3)OH"], "abbreviations": {"CpH": "cyclopentadiene, C5H6", "Cp": "cyclopentadienyl, C5H5"}, "about": "A calculated cycle of thermal atomic layer deposition (ALD), in growth on one face of the film itself, so it says nothing of nucleation on another material. Its values are calculated, and use a measurement only where they say so. The precursor and the process may never have been tried, and volatility wasn't calculated. * marks an adsorbed species, (g) a gas and (s) a solid. Formulas show which atoms are joined, and no multiple bonds.", "caveat": "In rev-vdW-DF2's tests of this slab with Cl, CO and an adatom, a finer k-mesh than the energies' moved an energy of adsorption by up to 0.01 eV (0.8%), a wider cell (where the site was the same) by 0.007 eV (0.4%), and more held layers by 0.01 eV (0.6%), where the percentages are of those energies' mean size. r²SCAN+rVV10 makes the clean slab a stronger magnet than rev-vdW-DF2 does (0.81 μB an atom against 0.65), and can stand apart on it: counted from CH₄ and H₂, it puts a C atom 0.48 eV higher, against at most 0.13 on the pure metals without spin.", "series": ["Thermal ALD on Ni(111) with CH3CH(CH3)OH, in which the metal's precursor changes", "Thermal ALD on Ni(111) from Ni(CH2CHCH2)Cp, in which the co-reactant changes", "Thermal ALD from Ni(CH2CHCH2)Cp and CH3CH(CH3)OH, in which the film or its face changes"], "conditions": "Ni(CH2CHCH2)Cp at 10 Pa for 2 s, then CH3CH(CH3)OH at 100 Pa for 10 s, each followed by 5 s in vacuum.", "method": {"slab": "The slab was cut from the crystal at rev-vdW-DF2's lattice (a = 3.497 Å), and is 6.1 Å thick, with its lowest 50% of atoms held. It's a magnet in rev-vdW-DF2, with up to 0.7 μB on an atom, and the learned potentials that proposed its structures take no spin.", "dft": "Plane-wave PAW DFT in our DFT code. Each adsorbed fragment and each step was calculated alone on a slab about 11 to 14 Å wide. Learned potentials proposed poses and paths, and rev-vdW-DF2 gave the structures and the adsorbates' harmonic vibrations. r²SCAN+rVV10, optB88-vdW and RPBE are single points on those. optB88-vdW is close kin to rev-vdW-DF2, so their agreement shows little. RPBE has no dispersion, and can leave a molecule unbound on those structures, which acts as a false barrier to its landing, so its kinetics means little for bulky precursors.", "network": "The steps were listed by rule: the loss of each ligand, the scissions of small fragments, chosen transfers of H and of ligands, and the ways to volatile products. A step outside that list may be faster. A metal complex or silane that any of our cycles doses is taken only in the pose in which it lands, even where a step makes it on the face. Some have a form that is lower by 0.2 to about 2 eV, so such a step can be far too slow. A larger ligand breaks down only by the one or two routes that a rough search with the learned potential PET-MAD found easiest, and takes H in one order. That choice matters: for one Ru precursor, adding other cycles' carbon fragments cut the growth 7 to 600 times, and the precursor's own deposition thousands of times.", "rates": "Harmonic transition-state theory, on the adsorbates' own modes less a saddle's lowest, with those under 50 cm⁻¹ raised to that, and ideal gases with their full entropy. There's no tunnelling, and equivalent paths count once. Diffusion and a molecule's landing in its adsorbed state are assumed to have no barrier. An atom joins or leaves a solid, with no barrier, as a bare adatom. On a flat face a lone one usually lies well above the solid, so the last ligand may leave more easily at a real step or island. A metal atom can also do so with one of the face's O, as at a kink, and in a further run with one halogen. Either can give etching, which may or may not be real. Where DFT's layers of a compound film's own elements, or of Al or Zn, gather into islands, atoms also pass straight between those and the solids, which can speed etching as well as growth, though a step's values are a lone adatom's. Other atoms first have to leave theirs.", "simulation": "Our own mean-field rate equations, with 15 sites a nm² and nothing fitted to measurements, ran from the clean face for up to 100 cycles. Residues can go on building up for thousands, so even a growth that isn't marked as still changing may later fall, or stop. By-products never return, one with a metal, Si or B but no C or H leaves no faster than its vapour pressure in that functional allows (where it isn't also a reactant, and the calculated solids and 100 Pa of O2 can make it up; RPBE's is often many powers of ten above the others', and can give false etching), and the face keeps its structure. In a cycle, residues stay on top and block the face, and a solid that their chemical potentials favour is only noted. The precursor was also run by itself, on the steps that all its cycles on this face share, and once more with its metal's carbides, nitrides, oxides and phosphides free to grow and one atomic layer of the film within reach. Any carbon of its own can also become graphite, with no barrier, in a third such run, and in no other. In those three its own O, and its N except on a nitride, are crowded as its other fragments are. No other solid has a surface of its own, so the model can miss the growth of an oxide that ends a real window. The cycles ended sooner only where they repeated exactly, or were very slow to integrate. Any others are marked as still changing if their deposit varied by over 5% plus 0.005 atoms a nm² in the last 30, unless they swing. A swing's mean can depend on the time steps. Bare foreign adatoms that are under 1e-20 a site name no solid, unless the face also holds islands of them, or bare carbon chains.", "crowding": "A fragment's binding weakens as in DFT's layers of it, or of one with the same two or more atoms other than H, and steeply beyond the densest, which a small cell can make too sharp for a large ligand. Any other, and NH3, is raised by the layer's spreading pressure times its van der Waals footprint, and if it's volatile by at most its binding. Any attraction in DFT's layers is left out, unless single atoms gather into islands. A gas with a calculated vapour pressure counts as volatile above 1e-4 Pa, a sharp switch that can itself start or stop the growth. Only this cycle's own layers lend their curves, so another cycle on this face may crowd the same fragment differently. A molecule that may lie on top of the layer takes almost no room, so one that evaporates slowly can pile up past a layer. A metal complex's saddle is raised as its reactants are, and any other by the mean of its two sides. There are no hydrogen bonds between unlike species, so NH3 and H2O are hindered too much. In 5678 of our rev-vdW-DF2 calculations of a fragment or a saddle in a layer of another, made after this rule was chosen, the mean rise was 0.52 eV, and 0.80 eV by this rule, whose mean error was 0.50 eV (77% of the rises' mean size). 40% of those layers were of O, CO, Cl or F, and 75% on pure metals. A full layer can jam, since a step's products need their whole size in it, which can give a false lack of growth. Growth can be very sensitive to those sizes: making one residue 7% smaller cut one cycle's a hundredfold, and giving fragments that differ only in H their own sizes, in place of one, moved some onsets by over 200 K, in several functionals alike. The model also assumes that H crowds only H, that bare metal atoms crowd only each other, that a co-reactant's own O, N, halogen, Si, B, Al or Zn species crowd only each other (but for O beside a halide or oxide precursor), and that all the rest crowd each other. In DFT's layers those groups do crowd each other. The assumption stands in for a real layer's defects and for reactions on top of it, so the groups' amounts can add up to more than a real face holds. One further run has a single group. Where a layer was calculated in two cells, and its lone fragment binds more strongly in the wider one than in the narrower, that gain is left out, as is any smaller repulsion."}, "checks_against_measurements": ["This model missed our pass mark against published processes (70% of each outcome right, and temperatures within 50 K, better than guessing their median and 75% in order). So did an earlier version, whose cases guided its changes. It ran at its own doses, on flat faces, and is fitted to no case, but wasn't built blind to any. Growth counted, self-limited or not, at any temperature that the paper tried, unless one foreign solid stayed favoured. The figures are rev-vdW-DF2's. Its new cases are too few for a pass. Of 6 processes that grew the metal, it grew it in 3, but all of those are just old cases with one more dose. In 6 that grew an oxide or a nitride, it grew no metal, but nothing else either. For 7 precursors, its temperatures of decomposition were a mean 219 K from the published ones (42% of the absolute temperature; +162 K with its sign), or 120 K (23%; +40 K) if their carbon can become graphite, against 85 K for guessing their median. Many of the published ones are only upper bounds, and one is disputed. On the old cases, which are no test of the changes, it grew the metal in 19 of the 24 that did (RPBE in 4, and rev-vdW-DF2 in 2 if every adsorbate crowds every other), and wrongly in 3 of the 11 that didn't. It was off by 78 K (16%; +58 K) in 18 lowest reported temperatures of growth, against 47 K for guessing, and by 267 K (50%; +255 K) in 8 of decomposition, or 126 K (24%; +37 K) with graphite, against 86 K. Temperatures outside 50 to 650 °C count as those ends, and without graphite 9 of the 15 precursors didn't decompose below 650 °C. Most of the processes that grew the metal burn the ligands of Ru, Rh or Ir, and none confirms the model's growth from a chloride, or of a silicide or an aluminide.", "The model also missed our pass mark on published processes for Co, Cu, Ni, Pt, W and four nitrides, with no silicide or aluminide among them. They were listed beforehand, but the model was then changed after runs on closely related cycles, and a few weren't calculated. In rev-vdW-DF2 it grew the metal in 13 of 15 that did (7 if every adsorbate crowds every other, and 4 in RPBE), though two of those were only a Cu precursor's own decomposition. The count stayed at 13 until more of nitrogen's steps were added, which made it 14, but that came after these results had been seen, so the gain is no test. It grew the metal in just 2 of 12 more that had been set aside as poorer tests. It grew a conducting nitride in 2 of 10 that did, and only from 450 °C. Of 28 that gave an oxide, another nitride or nothing, it wrongly grew the conductor in 11 (4 with that crowding), and nothing in 14. With O₂ or O₃ as the only co-reactant, all 12 processes of Co, Cu, Ni and W really gave oxides, but it gave the metal in 7. It was off by a mean 122 K (23% of the absolute temperature; +89 K with its sign) in 11 lowest reported temperatures of growth, most of all on the nitrides, against 79 K for guessing their median. In 11 temperatures of decomposition, many only bounds and none on Cu or Ni, it was off by 264 K (51%; +264 K), or 135 K (26%; +84 K) with graphite, against 66 K. Those figures count as 650 °C the 2 that didn't grow below that, and the 7 that didn't decompose (1 with graphite).", "Against the tabulated enthalpies of 26 whole reactions of 12 precursors (halides, carbonyls and RuO₄), for each molecule of precursor, the mean absolute error was 1.57 eV (47% of the mean size) in rev-vdW-DF2, 1.59 (47%) in r²SCAN+rVV10, 1.94 (57%) in optB88-vdW and 1.76 (52%) in RPBE. Every one was too far uphill in every method, so the methods' spread doesn't show this error. VASP repeated three of them in all but RPBE, and was a further 0.05 to 0.36 eV uphill (2% to 13% of the error). In rev-vdW-DF2, 93 differences between them of over 0.3 eV (5.1 on average) were 15% off, and 95% had the right sign. So rev-vdW-DF2 missed our pass mark (0.5 eV and 15%). For 3 that burn two precursors' ligands, the mean absolute error was 5.53 eV (8.9% of the mean size) in rev-vdW-DF2, 4.46 (7.1%) in r²SCAN+rVV10, 5.67 (9.1%) in optB88-vdW and 4.88 (7.8%) in RPBE. So rev-vdW-DF2 missed our pass mark (the same).", "Against 15 barriers of small molecules on Ru, Rh, Ir and NiAl, derived from measurements (three are those of functionals that match molecular beams, one of them RPBE), the mean absolute error was 0.41 eV (46% of the mean size) in rev-vdW-DF2, 0.50 (55%) in r²SCAN+rVV10, 0.35 (39%) in optB88-vdW and 0.16 (18%) in RPBE. On average rev-vdW-DF2 put the 7 from the gas 0.56 eV (77%) too low, the 5 splittings on the surface 0.29 eV (31%) too low and the 3 recombinations 0.28 eV (22%) too high. In rev-vdW-DF2, 29 differences between them of over 0.2 eV (0.87 on average) were 58% off, and 86% had the right sign. So rev-vdW-DF2 missed our pass mark (0.2 eV and 25%, with differences under 50% off and 85% right in sign). RPBE met it. Trends between faces are barely tested. No measured case had a halogen, a precursor or a large ligand, or was on Mo or a silicide.", "Against 9 binding energies of H, O and small molecules on Ru, Rh and Ir, derived from measurements, the mean absolute error was 0.33 eV (29% of the mean size) in rev-vdW-DF2, 0.49 (43%) in r²SCAN+rVV10, 0.33 (29%) in optB88-vdW and 0.29 (25%) in RPBE. In rev-vdW-DF2, all of them were too strong. RPBE's error is mostly that of NH₃ and two alkanes, which it binds too weakly or not at all. In rev-vdW-DF2, 7 differences between them of over 0.2 eV (0.61 on average) were 25% off, and 100% had the right sign. So rev-vdW-DF2 missed our pass mark (0.2 eV and 25%, with differences under 50% off and 85% right in sign). Trends between faces are barely tested. No measured case had a halogen, a precursor or a large ligand, or was on Mo or a compound."], "this_network": {"fragments": 86, "steps": {"with a saddle": 117, "with no saddle on their lowest proposed path": 1, "with an estimated top": 3}, "layers": 13}, "how_steps_are_given": "Each functional's list is the reaction energy and the barrier (electronic, in eV), and log10 of the rate constant per second at 200, 300 and 400 °C. All are for the bare face, and count from reactants that lie apart, so crowding changes them. A rate is the constant times each reactant's coverage, and a landing's is for one site at its dose's pressure. The bonds and the prefactor are rev-vdW-DF2's, and the prefactor goes with the electronic barrier at 300 °C. The lists of fastest steps rank only scissions, chosen transfers and desorption, and not additions or most other reverse steps, which may be faster.", "cycle": {"simulation": "rev-vdW-DF2's at 400 °C", "outcome": "no growth of Ni, with solid C favoured", "route": "A closed route for one unit of film, which doesn't run at any useful rate. It's pieced together from the commonest steps in any of that simulation's cycles, with a preference for taking up a co-reactant and for ordinary by-products.", "net": {"reaction": "Ni(CH2CHCH2)Cp(g) + 3 CH3CH(CH3)OH(g) → Ni(s) + 3 CH3C(CH3)O(g) + 8/3 CH3CHCH2(g)", "electronic energy, and free energy at 200, 300 and 400 °C with each gas at 1 bar, in eV": {"rev-vdW-DF2": [-0.05, -2.01, -2.38, -2.74], "r²SCAN+rVV10": [0.11, -1.85, -2.21, -2.57], "optB88-vdW": [-0.26, -2.22, -2.58, -2.94], "RPBE": [-0.76, -2.72, -3.09, -3.45]}, "agreement": "The functionals agree on the sign at 300 °C, where they differ by up to 0.88 eV, or 34% of its mean size.", "by_other_methods": {"about": "Enthalpy at 298 K, partly from measurement. The gases and the solid's free atoms are in each method, in Gaussians, with rev-vdW-DF2's vibrations. The atoms condense by their elements' measured enthalpies of sublimation (CRC Handbook, 2000), and a compound forms from its elements in rev-vdW-DF2. It has no spin–orbit coupling, whose lowering of a heavy atom would put deposition further downhill. No rate or simulation uses it. Against the tabulated enthalpies of 12 reductions of gaseous halides and oxides by H₂, the mean absolute error was 0.46 eV (20% of the mean size) in ωB97M-V, 0.55 (23%) in ωB97M(2) and 0.35 (15%) in CCSD(T). So ωB97M-V missed our pass mark (0.5 eV and 15%). On the 26 reactions by which the slabs' methods were checked, the mean absolute error was 0.72 eV (21% of the mean size) in ωB97M-V, 0.85 (25%) in ωB97M(2) and 0.32 (9.4%) in CCSD(T). On the 3 that burn ligands, the mean absolute error was 1.68 eV (2.7% of the mean size) in ωB97M-V, 1.68 (2.7%) in ωB97M(2) and 0.32 (2.1%) in CCSD(T) (on the 1 that gave a value). No scored case had Rh or Ir. The double hybrid ωB97M(2) can break down on Ni and Co complexes: it gives 4.0 eV for Ni(CO)4 → Ni + 4 CO, over twice CCSD(T)'s 1.9. No scored case had Co.", "enthalpy_at_25_°C_eV": {"CCSD(T)": 0.29, "ωB97M-V": -0.87, "ωB97M(2)": 1.15}}}, "doses": [{"dose": "Ni(CH2CHCH2)Cp", "sum": "Ni(CH2CHCH2)Cp(g) + 3 CCHCHC* → Ni(s) + 8/3 CH3CHCH2(g) + 6 C2*", "steps": [{"step": "Ni(CH2CHCH2)Cp(g) → Ni(CH2CHCH2)(Cp)*", "rev-vdW-DF2": [-1.08, 0.0, 3.8, 3.8, 3.7], "r²SCAN+rVV10": [-1.18, 0.0, 3.8, 3.8, 3.7], "optB88-vdW": [-1.03, 0.0, 3.8, 3.8, 3.7], "RPBE": [0.55, 0.55, -6.0, -4.9, -4.1]}, {"step": "Ni(CH2CHCH2)(Cp)* → Ni(cyclo[CCHCHCHCH])(CH2CHCH2)* + H*", "rev-vdW-DF2": [-1.73, 0.55, 8.1, 9.0, 9.6], "r²SCAN+rVV10": [-1.84, 0.5, 8.6, 9.3, 9.9], "optB88-vdW": [-1.71, 0.53, 8.3, 9.1, 9.7], "RPBE": [-1.18, 0.42, 9.5, 10.1, 10.6], "bonds_at_the_saddle": "C–H 1.65 Å", "log10_prefactor": 13.8}, {"step": "Ni(cyclo[CCHCHCHCH])(CH2CHCH2)* → Ni(CH2CHCH2)* + cyclo[CCHCHCHCH]*", "note": "Its lowest proposed path only rose, with no saddle, so the barrier is a lower bound for that path.", "rev-vdW-DF2": [0.91, 0.91, 4.4, 6.0, 7.1], "r²SCAN+rVV10": [1.04, 1.04, 3.0, 5.0, 6.4], "optB88-vdW": [0.88, 0.88, 4.7, 6.4, 7.4], "RPBE": [0.62, 0.69, 6.1, 7.3, 8.2], "log10_prefactor": 14.0}, {"step": "cyclo[CCHCHCHCH]* → CHCHCHCHC*", "rev-vdW-DF2": [-0.25, 0.58, 7.0, 8.0, 8.7], "r²SCAN+rVV10": [-0.37, 0.61, 6.7, 7.7, 8.5], "optB88-vdW": [-0.23, 0.65, 6.2, 7.4, 8.2], "RPBE": [-0.17, 0.7, 5.7, 6.9, 7.8], "bonds_at_the_saddle": "C–C 1.92 Å", "log10_prefactor": 13.1}, {"step": "CHCHCHCHC* → CHCCHCHC* + H*", "rev-vdW-DF2": [-0.28, 0.75, 6.7, 7.9, 8.8], "r²SCAN+rVV10": [-0.09, 0.98, 4.2, 5.9, 7.0], "optB88-vdW": [-0.24, 0.76, 6.6, 7.8, 8.6], "RPBE": [-0.29, 0.72, 7.0, 8.2, 9.0], "bonds_at_the_saddle": "C–H 1.52 Å", "log10_prefactor": 14.5}, {"step": "CHCCHCHC* → CCHCHC* + CH*", "rev-vdW-DF2": [0.39, 1.11, 1.4, 3.4, 4.8], "r²SCAN+rVV10": [0.41, 1.06, 1.9, 3.8, 5.2], "optB88-vdW": [0.43, 1.18, 0.7, 2.8, 4.3], "RPBE": [0.55, 1.32, -0.8, 1.6, 3.3], "bonds_at_the_saddle": "C–C 1.93 Å", "log10_prefactor": 13.2}, {"step": "CCHCHC* → 2 CHC*", "times": "4", "rev-vdW-DF2": [0.29, 1.38, -0.5, 2.0, 3.8], "r²SCAN+rVV10": [0.21, 1.32, 0.2, 2.5, 4.2], "optB88-vdW": [0.34, 1.45, -1.2, 1.4, 3.3], "RPBE": [0.37, 1.49, -1.6, 1.1, 3.0], "bonds_at_the_saddle": "C–C 1.98 Å", "log10_prefactor": 14.2}, {"step": "CHC* → C2* + H*", "times": "19/3", "rev-vdW-DF2": [0.51, 1.3, 1.0, 3.1, 4.7], "r²SCAN+rVV10": [0.42, 1.28, 1.2, 3.3, 4.8], "optB88-vdW": [0.53, 1.35, 0.4, 2.6, 4.2], "RPBE": [0.57, 1.35, 0.4, 2.7, 4.3], "bonds_at_the_saddle": "C–H 1.46 Å", "log10_prefactor": 14.5}, {"step": "Ni(CH2CHCH2)* + H* → Ni* + CH3CHCH2*", "note": "Its top is the highest of several saddles.", "rev-vdW-DF2": [0.36, 0.79, 4.4, 5.8, 6.8], "r²SCAN+rVV10": [0.25, 0.74, 5.0, 6.3, 7.2], "optB88-vdW": [0.38, 0.89, 3.3, 4.9, 6.0], "RPBE": [0.65, 1.15, 0.6, 2.7, 4.1], "bonds_at_the_saddle": "Ni–C 1.96 Å, C–H 1.75 Å", "log10_prefactor": 12.8}, {"step": "CHC* + H* → C2H2*", "times": "5/3", "rev-vdW-DF2": [-0.31, 0.82, 5.1, 6.6, 7.7], "r²SCAN+rVV10": [-0.29, 0.84, 4.9, 6.5, 7.6], "optB88-vdW": [-0.34, 0.83, 4.9, 6.5, 7.6], "RPBE": [-0.39, 0.85, 4.8, 6.3, 7.5], "bonds_at_the_saddle": "C–H 1.77 Å", "log10_prefactor": 13.8}, {"step": "C2* → 2 C*", "times": "1/3", "rev-vdW-DF2": [0.36, 1.46, -2.3, 0.4, 2.3], "r²SCAN+rVV10": [0.66, 1.79, -5.7, -2.5, -0.2], "optB88-vdW": [0.37, 1.49, -2.6, 0.1, 2.0], "RPBE": [0.51, 1.56, -3.3, -0.4, 1.6], "bonds_at_the_saddle": "C–C 2.00 Å", "log10_prefactor": 13.3}, {"step": "C* + H* → CH*", "times": "2/3", "rev-vdW-DF2": [-0.43, 0.87, 4.6, 6.2, 7.3], "r²SCAN+rVV10": [-0.42, 0.85, 4.8, 6.3, 7.5], "optB88-vdW": [-0.48, 0.88, 4.5, 6.1, 7.3], "RPBE": [-0.58, 0.85, 4.7, 6.3, 7.4], "bonds_at_the_saddle": "C–H 1.73 Å", "log10_prefactor": 13.8}, {"step": "C2H2* + CH* → CHCHCH*", "times": "5/3", "rev-vdW-DF2": [0.28, 1.04, 1.8, 3.7, 5.1], "r²SCAN+rVV10": [0.17, 0.98, 2.4, 4.3, 5.5], "optB88-vdW": [0.23, 1.06, 1.5, 3.5, 4.9], "RPBE": [0.25, 1.05, 1.6, 3.6, 5.0], "bonds_at_the_saddle": "C–C 1.98 Å", "log10_prefactor": 12.9}, {"step": "CHCHCH* + H* → CH2CHCH*", "times": "5/3", "rev-vdW-DF2": [0.13, 0.58, 7.1, 8.2, 9.0], "r²SCAN+rVV10": [0.06, 0.56, 7.3, 8.4, 9.1], "optB88-vdW": [0.11, 0.6, 6.9, 8.1, 8.9], "RPBE": [0.05, 0.56, 7.3, 8.4, 9.1], "bonds_at_the_saddle": "C–H 1.70 Å", "log10_prefactor": 13.3}, {"step": "CH2CHCH* + H* → CH2CHCH2*", "times": "5/3", "rev-vdW-DF2": [0.0, 0.56, 7.5, 8.5, 9.3], "r²SCAN+rVV10": [-0.01, 0.58, 7.2, 8.3, 9.1], "optB88-vdW": [-0.04, 0.56, 7.4, 8.5, 9.2], "RPBE": [-0.07, 0.56, 7.5, 8.5, 9.3], "bonds_at_the_saddle": "C–H 1.75 Å", "log10_prefactor": 13.4}, {"step": "CH2CHCH2* + H* → CH3CHCH2*", "times": "5/3", "rev-vdW-DF2": [0.25, 0.72, 5.3, 6.8, 7.8], "r²SCAN+rVV10": [0.3, 0.88, 3.6, 5.4, 6.6], "optB88-vdW": [0.12, 0.65, 6.1, 7.4, 8.3], "RPBE": [-0.08, 0.52, 7.4, 8.5, 9.3], "bonds_at_the_saddle": "C–H 1.44 Å", "log10_prefactor": 13.1}, {"step": "CH3CHCH2* → CH3CHCH2(g)", "times": "8/3", "rev-vdW-DF2": [1.11, 1.11, 5.8, 7.8, 9.1], "r²SCAN+rVV10": [1.31, 1.31, 3.6, 6.0, 7.6], "optB88-vdW": [1.04, 1.04, 6.5, 8.4, 9.6], "RPBE": [0.05, 0.05, 13.0, 13.1, 13.1], "log10_prefactor": 17.5}, {"step": "Ni* → Ni(s)", "reaction_energy_eV": {"rev-vdW-DF2": -1.17, "r²SCAN+rVV10": -1.26, "optB88-vdW": -1.11, "RPBE": -1.05}}]}, {"dose": "CH3CH(CH3)OH", "sum": "3 CH3CH(CH3)OH(g) + 6 C2* → 3 CH3C(CH3)O(g) + 3 CCHCHC*", "steps": [{"step": "CH3CH(CH3)OH(g) → CH3CH(CH3)OH*", "times": "3", "rev-vdW-DF2": [-0.72, 0.0, 5.0, 5.0, 4.9], "r²SCAN+rVV10": [-0.9, 0.0, 5.0, 5.0, 4.9], "optB88-vdW": [-0.81, 0.0, 5.0, 5.0, 4.9], "RPBE": [0.09, 0.09, -0.1, 0.3, 0.6]}, {"step": "CH3CH(CH3)OH* → CH3CH(CH3)O* + H*", "times": "3", "rev-vdW-DF2": [-0.68, 0.85, 5.9, 7.2, 8.1], "r²SCAN+rVV10": [-0.93, 0.76, 6.9, 8.0, 8.8], "optB88-vdW": [-0.66, 0.89, 5.5, 6.8, 7.8], "RPBE": [-0.32, 1.07, 3.6, 5.3, 6.5], "bonds_at_the_saddle": "O–H 1.26 Å", "log10_prefactor": 14.7}, {"step": "CH3CH(CH3)O* → CH3C(CH3)O* + H*", "times": "3", "rev-vdW-DF2": [0.26, 0.86, 5.7, 7.0, 7.9], "r²SCAN+rVV10": [0.39, 0.96, 4.6, 6.1, 7.2], "optB88-vdW": [0.34, 0.96, 4.7, 6.2, 7.2], "RPBE": [0.52, 1.05, 3.7, 5.3, 6.5], "bonds_at_the_saddle": "C–H 1.56 Å", "log10_prefactor": 14.6}, {"step": "CH3C(CH3)O* → CH3C(CH3)O(g)", "times": "3", "rev-vdW-DF2": [0.79, 0.79, 10.3, 11.7, 12.6], "r²SCAN+rVV10": [1.1, 1.1, 7.0, 9.0, 10.3], "optB88-vdW": [0.83, 0.83, 9.9, 11.3, 12.3], "RPBE": [-0.46, 0.0, 13.0, 13.1, 13.1], "log10_prefactor": 18.6}, {"step": "C2* + H* → CHC*", "times": "6", "rev-vdW-DF2": [-0.51, 0.79, 5.5, 6.9, 7.9], "r²SCAN+rVV10": [-0.42, 0.86, 4.7, 6.3, 7.4], "optB88-vdW": [-0.53, 0.82, 5.1, 6.6, 7.6], "RPBE": [-0.57, 0.78, 5.6, 7.0, 7.9], "bonds_at_the_saddle": "C–H 1.46 Å", "log10_prefactor": 13.8}, {"step": "2 CHC* → CCHCHC*", "times": "3", "rev-vdW-DF2": [-0.29, 1.1, 1.1, 3.2, 4.6], "r²SCAN+rVV10": [-0.21, 1.11, 1.0, 3.1, 4.5], "optB88-vdW": [-0.34, 1.11, 1.0, 3.1, 4.6], "RPBE": [-0.37, 1.12, 0.9, 3.0, 4.5], "bonds_at_the_saddle": "C–C 1.98 Å", "log10_prefactor": 12.8}]}]}, "competing_reactions": {"fastest_steps_of_each_reactant_and_ligand": {"Ni(CH2CHCH2)(Cp)*": [{"step": "Ni(CH2CHCH2)(Cp)* → Ni(cyclo[CCHCHCHCH])(CH2CHCH2)* + H*", "values": "as above"}, {"step": "Ni(CH2CHCH2)(Cp)* → Ni(CH2CHCH2)* + (Cp)*", "rev-vdW-DF2": [-1.5, 8.1, 8.8, 9.3], "r²SCAN+rVV10": [-1.48, 0.52, 7.5, 8.3, 8.9], "optB88-vdW": [-1.55, 0.48, 8.0, 8.7, 9.2], "RPBE": [-1.3, 0.77, 4.9, 6.1, 7.0], "bonds_at_the_saddle": "Ni–C 1.99 Å", "log10_prefactor": 12.9}, {"step": "Ni(CH2CHCH2)(Cp)* → Ni(CH2CHCH)(Cp)* + H*", "rev-vdW-DF2": [-1.61, 0.55, 7.8, 8.6, 9.2], "r²SCAN+rVV10": [-1.85, 0.51, 8.2, 8.9, 9.5], "optB88-vdW": [-1.55, 0.55, 7.8, 8.6, 9.2], "RPBE": [-1.2, 0.4, 9.4, 9.9, 10.3], "bonds_at_the_saddle": "C–H 1.50 Å", "log10_prefactor": 13.4}, {"step": "Ni(CH2CHCH2)(Cp)* → Ni(CH2CHCH2)Cp(g)", "rev-vdW-DF2": [1.08, 1.08, 5.5, 7.4, 8.8], "r²SCAN+rVV10": [1.18, 1.18, 4.4, 6.5, 8.0], "optB88-vdW": [1.03, 1.03, 6.1, 7.9, 9.1], "RPBE": [-0.55, 0.0, 13.0, 13.1, 13.1], "log10_prefactor": 16.9}], "CH3CH(CH3)OH*": [{"step": "CH3CH(CH3)OH* → CH3CH(CH3)OH(g)", "rev-vdW-DF2": [0.72, 0.72, 9.5, 10.7, 11.5], "r²SCAN+rVV10": [0.9, 0.9, 7.6, 9.1, 10.1], "optB88-vdW": [0.81, 0.81, 8.6, 9.9, 10.8], "RPBE": [-0.09, 0.0, 13.0, 13.1, 13.1], "log10_prefactor": 17.0}, {"step": "CH3CH(CH3)OH* → CH3CH(CH3)O* + H*", "values": "as above"}, {"step": "CH3CH(CH3)OH* → CH3C(CH3)OH* + H*", "rev-vdW-DF2": [0.13, 0.91, 5.2, 6.6, 7.6], "r²SCAN+rVV10": [0.15, 1.09, 3.4, 5.1, 6.3], "optB88-vdW": [0.2, 0.99, 4.4, 5.9, 7.0], "RPBE": [0.59, 1.13, 2.9, 4.7, 6.0], "bonds_at_the_saddle": "C–H 1.73 Å", "log10_prefactor": 14.6}], "CH2CHCH2*": [{"step": "CH2CHCH2* → CH2CHCH* + H*", "rev-vdW-DF2": [0.0, 0.55, 8.3, 9.1, 9.7], "r²SCAN+rVV10": [0.01, 0.59, 7.9, 8.8, 9.4], "optB88-vdW": [0.04, 0.6, 7.8, 8.7, 9.4], "RPBE": [0.07, 0.62, 7.5, 8.5, 9.2], "bonds_at_the_saddle": "C–H 1.75 Å", "log10_prefactor": 14.0}], "(Cp)*": [{"step": "(Cp)* → CHCHCHCHCH*", "rev-vdW-DF2": [0.52, 0.9, 3.6, 5.2, 6.3], "r²SCAN+rVV10": [0.49, 0.91, 3.6, 5.1, 6.3], "optB88-vdW": [0.61, 0.97, 2.9, 4.6, 5.8], "RPBE": [0.7, 1.02, 2.4, 4.2, 5.4], "bonds_at_the_saddle": "C–C 2.04 Å", "log10_prefactor": 13.2}, {"step": "(Cp)* → cyclo[CCHCHCHCH]* + H*", "rev-vdW-DF2": [0.67, 1.19, 2.2, 4.2, 5.6], "r²SCAN+rVV10": [0.68, 1.25, 1.6, 3.7, 5.1], "optB88-vdW": [0.72, 1.24, 1.6, 3.7, 5.2], "RPBE": [0.74, 1.28, 1.2, 3.4, 4.9], "bonds_at_the_saddle": "C–H 1.89 Å", "log10_prefactor": 14.7}]}, "the_precursor_alone": {"about": "One dose and purge of the precursor on the clean face at 400 °C, in rev-vdW-DF2's simulation.", "gases_given_off_less_taken_up_per_nm2": {"H2(g)": 6.8, "Ni(CH2CHCH2)Cp(g)": -2.2, "C2H2(g)": 0.0097}, "left_on_each_nm2": {"CCHCHC*": 2.3, "CCHCCHC*": 0.99, "CHCCHC*": 0.78}, "one_of_its_routes": "Ni(CH2CHCH2)Cp(g) → Ni(s) + 2 CCHCHC* + 3 H2(g)", "steps": [{"step": "Ni(CH2CHCH2)Cp(g) → Ni(CH2CHCH2)(Cp)*", "values": "as above"}, {"step": "Ni(CH2CHCH2)(Cp)* → Ni(cyclo[CCHCHCHCH])(CH2CHCH2)* + H*", "values": "as above"}, {"step": "Ni(cyclo[CCHCHCHCH])(CH2CHCH2)* → Ni(CH2CHCH2)* + cyclo[CCHCHCHCH]*", "values": "as above"}, {"step": "cyclo[CCHCHCHCH]* → CHCHCHCHC*", "values": "as above"}, {"step": "CHCHCHCHC* → CHCCHCHC* + H*", "values": "as above"}, {"step": "CHCCHCHC* → CCHCHC* + CH*", "values": "as above"}, {"step": "Ni(CH2CHCH2)* → Ni* + CH2CHCH2*", "rev-vdW-DF2": [0.11, 0.42, 7.8, 8.5, 9.0], "r²SCAN+rVV10": [-0.05, 0.32, 8.9, 9.4, 9.8], "optB88-vdW": [0.26, 0.46, 7.4, 8.1, 8.7], "RPBE": [0.72, 0.9, 2.7, 4.3, 5.4], "bonds_at_the_saddle": "Ni–C 2.65 Å", "log10_prefactor": 12.2}, {"step": "CH2CHCH2* → CH2CHCH* + H*", "values": "as above"}, {"step": "CH2CHCH* → CHCHCH* + H*", "rev-vdW-DF2": [-0.13, 0.45, 9.5, 10.1, 10.6], "r²SCAN+rVV10": [-0.06, 0.5, 8.9, 9.7, 10.3], "optB88-vdW": [-0.11, 0.49, 9.0, 9.8, 10.3], "RPBE": [-0.05, 0.51, 8.8, 9.6, 10.2], "bonds_at_the_saddle": "C–H 1.70 Å", "log10_prefactor": 14.1}, {"step": "CHCHCH* → C2H2* + CH*", "rev-vdW-DF2": [-0.28, 0.75, 5.2, 6.6, 7.6], "r²SCAN+rVV10": [-0.17, 0.81, 4.7, 6.1, 7.1], "optB88-vdW": [-0.23, 0.83, 4.5, 6.0, 7.0], "RPBE": [-0.25, 0.81, 4.7, 6.1, 7.2], "bonds_at_the_saddle": "C–C 1.98 Å", "log10_prefactor": 13.2}, {"step": "2 CH* → C2H2*", "rev-vdW-DF2": [-0.32, 0.75, 5.0, 6.5, 7.4], "r²SCAN+rVV10": [-0.52, 0.66, 6.0, 7.3, 8.1], "optB88-vdW": [-0.28, 0.78, 4.6, 6.1, 7.2], "RPBE": [-0.31, 0.78, 4.7, 6.2, 7.2], "bonds_at_the_saddle": "C–C 1.90 Å", "log10_prefactor": 13.0}, {"step": "C2H2* → CHC* + H*", "times": "2", "rev-vdW-DF2": [0.31, 1.13, 2.9, 4.8, 6.1], "r²SCAN+rVV10": [0.29, 1.13, 2.9, 4.8, 6.2], "optB88-vdW": [0.34, 1.17, 2.4, 4.4, 5.8], "RPBE": [0.39, 1.24, 1.7, 3.9, 5.3], "bonds_at_the_saddle": "C–H 1.77 Å", "log10_prefactor": 14.7}, {"step": "2 CHC* → CCHCHC*", "values": "as above"}, {"step": "2 H* → H2*, with no saddle by assumption", "times": "3", "note": "Many starts of H2* fell apart as they relaxed on the learned potential PET-MAD, so the simulation lets it split and rejoin with no saddle, beside any path that has one. DFT didn't test that.", "reaction_energy_eV": {"rev-vdW-DF2": 0.82, "r²SCAN+rVV10": 0.85, "optB88-vdW": 0.79, "RPBE": 0.76}}, {"step": "H2* → H2(g)", "times": "3", "rev-vdW-DF2": [0.26, 0.26, 11.8, 12.2, 12.4], "r²SCAN+rVV10": [0.35, 0.35, 10.9, 11.4, 11.7], "optB88-vdW": [0.2, 0.2, 12.5, 12.7, 12.9], "RPBE": [0.0, 0.0, 13.0, 13.1, 13.1], "log10_prefactor": 14.4}, {"step": "Ni* → Ni(s)", "values": "as above"}]}, "by_thermodynamics": {"about": "Each reactant's most favourable overall reaction by itself or with the film, whatever its rate, among the calculated solids and this network's gases, by rev-vdW-DF2's free energy at 300 °C.", "Ni(CH2CHCH2)Cp": {"reaction": "Ni(CH2CHCH2)Cp(g) → Ni(s) + 11/2 C(s) + 5/2 CH4(g)", "electronic energy, and free energy at 200, 300 and 400 °C with each gas at 1 bar, in eV": {"rev-vdW-DF2": [-4.39, -5.11, -5.25, -5.38], "r²SCAN+rVV10": [-4.53, -5.25, -5.39, -5.52], "optB88-vdW": [-4.5, -5.22, -5.36, -5.49], "RPBE": [-3.59, -4.31, -4.45, -4.57]}, "agreement": "The functionals agree on the sign at 300 °C, where they differ by up to 0.94 eV, or 18% of its mean size."}, "CH3CH(CH3)OH": {"reaction": "CH3CH(CH3)OH(g) → 1/2 C(s) + 1/2 CO2(g) + 2 CH4(g)", "electronic energy, and free energy at 200, 300 and 400 °C with each gas at 1 bar, in eV": {"rev-vdW-DF2": [-0.65, -1.7, -1.89, -2.07], "r²SCAN+rVV10": [-0.63, -1.68, -1.87, -2.05], "optB88-vdW": [-0.7, -1.75, -1.94, -2.12], "RPBE": [-0.94, -1.99, -2.18, -2.36]}, "agreement": "The functionals agree on the sign at 300 °C, where they differ by up to 0.31 eV, or 16% of its mean size."}}, "decomposition_in_the_gas": {"method": "Single points in Gaussian bases in our DFT code, on PBE0-D3(BJ) structures, for the single steps that a search with the learned potential OrbMol-v2 found likeliest. Saddles have transition-state theory's rates, and bonds that break without one a ceiling, from rejoining at every collision. The rates are for 10 Pa of the vapour in 100 Pa of N2, and are forward ones alone, so less is lost where the products rejoin. Surfaces, chains and routes of several steps aren't counted, and can be far faster. Against 5 measured rates of silanes' and aluminium alkyls' eliminations at high pressure, the rates were off by a mean factor of 18.1 in ωB97M-V, 19.8 in PBE0-D3(BJ) and 86.0 in r²SCAN-D4. As free-energy barriers, in ωB97M-V, 8 differences between them of over 0.2 eV (0.68 on average) were 29% off, and 100% had the right sign. So ωB97M-V missed our pass mark (tenfold, with differences under 50% off and 85% right in sign). No transition metal's rate was checked, nor the slowing at low pressure. These rates aren't in the simulation.", "Ni(CH2CHCH2)Cp": {"fastest_at_400_°C": "Ni(CH2CHCH2)Cp → NiHCp + CH2CCH2", "doubts": ["Some of these results are doubtful; see the notes after them."], "log10 of a ceiling on the calculated channels' forward rate per second at 200, 300 and 400 °C": {"ωB97M-V": [-7.3, -2.6, 0.7], "PBE0-D3(BJ)": [-8.6, -3.6, -0.2], "r²SCAN-D4": [-12.4, -6.8, -2.9], "ωB97M(2)": [-23.1, -15.6, -10.4], "CCSD(T)": [-15.0, -8.9, -4.7]}, "notes_on_the_results": {"doubts": ["The fastest channel, Ni(CH2CHCH2)Cp → NiHCp + CH2CCH2, needs a change of spin, so its real rate may be lower by many powers of ten.", "ωB97M-V's energy of Ni(CH2CHCH2)Cp → NiHCp + CH2CCH2 is 70 kJ/mol below CCSD(T)'s 337 (both electronic), so the main value is unsure.", "The energy of Ni(CH2CHCH2)Cp → NiHCp + CH2CCH2 by ωB97M(2) lies 97 kJ/mol outside the other functionals' 267 to 313 (all electronic). Either side may be wrong."]}}, "CH3CH(CH3)OH": {"fastest_at_400_°C": "CH3CH(CH3)OH → CH3CHCH2 + H2O", "log10 of the calculated channels' forward rate per second at 200, 300 and 400 °C": {"ωB97M-V": [-16.1, -10.9, -7.3], "PBE0-D3(BJ)": [-15.7, -10.5, -6.9], "r²SCAN-D4": [-14.0, -9.2, -5.6], "ωB97M(2)": [-16.6, -11.3, -7.6], "CCSD(T)": [-16.9, -11.6, -7.8]}}}}, "simulated_growth": {"about": "Simulated every 25 °C. Growth is the metal's atoms a nm² in the last cycle, and counts from 0.15. It's unlimited, as in chemical vapour deposition, if it's over 30 or if a dose of the precursor by itself still deposits over a quarter as much after 200 to 1,900 s of it, on the shared steps, which lack any traps or routes that this cycle's add. That deposit may then still be changing, by tenfold or more. What one reactant deposits otherwise is named at about that share, and etching is a net loss of the metal. Such rates assume an endless supply of gas. Self-limited growth needn't be saturated, since the cycle may clear the residues that stop a reactant by itself. A window is where growth is self-limited, the metal's share of the deposit is within 9 at.% of the film's, the precursor doesn't go on depositing with its residues, and no foreign solid is named. One is named only if it's favoured at the end of every dose (in unlimited growth, of the precursor's), among the elements and the incomplete set of compounds, nearly all binary, that were calculated. The face also has to hold over one atom a nm² of each of its foreign elements, even if only in whole ligands, so a solid may be favoured within a window too. Of several, the one that gains most for each of its atoms is named, though another may be more stable. Where the cycles swing, and no solid passes that test in all of them, one that passes it in over half of them is named. All four functionals put every checked deposition from a halide, a carbonyl or RuO4 too far uphill, by about half of its enthalpy's mean size, so a lack of growth, or etching, may be false even where they agree.", "doubt": "With no Hubbard U, rev-vdW-DF2 forms NiO from its elements with a static energy of -1.50 eV, 40% less in size than r²SCAN+rVV10's -2.51, so it may miss an oxide. The precursor's carbon has no sink in the model's main runs, so any that stays shuts the face, and limits the growth by assumption. A lack of deposition by the precursor alone, or a window's upper end, is therefore no sign that it's stable. In the other limit, if its carbon can also become graphite with no barrier, which may be too easy, the precursor alone first goes on depositing at 300 °C in rev-vdW-DF2. Only bare C atoms and chains become graphite, so any other fragments can jam the face, and delay that by over 100 K.", "rev-vdW-DF2": {"outcomes": {"50 to 525 °C": "no growth of Ni, with solid C favoured", "550 to 650 °C": "unlimited growth, with solid C favoured"}, "°C": [100, 150, 200, 250, 300, 350, 400], "Ni in a cycle": [0, 0, 0, 0, 0, 0, 0], "Ni from the precursor alone, with no sink for its carbon": [0, 0, 0, 0, 0, 0, 0], "Ni from the precursor alone, if its residues can form solids, and its carbon graphite, with no barrier": [0, 0, 0, 0, 3.8, 17, 400], "C left in broken ligands by its first dose": [12, 14, 16, 17, 17, 17, 17], "at_400_°C_where_the_cycles_give_no_growth": {"left_on_each_nm2": {"CCHCCHC*": 1.8, "CCHCHC*": 1.6, "CHCCHC*": 0.58}}}, "r²SCAN+rVV10": {"outcomes": {"50 to 550 °C": "no growth of Ni, with solid C favoured", "575 to 650 °C": "unlimited growth, with solid C favoured"}, "°C": [100, 150, 200, 250, 300, 350, 400], "Ni in a cycle": [0, 0, 0, 0, 0, 0, 0.0054], "Ni from the precursor alone, with no sink for its carbon": [0, 0, 0.013, 0, 0, 0, 0], "Ni from the precursor alone, if its residues can form solids, and its carbon graphite, with no barrier": [0, 0, 0.021, 2.8, 9.4, 28, 540], "where_the_layer_swings_from_cycle_to_cycle_so_that_the_last_ones'_mean_is_given": "575 °C", "C left in broken ligands by its first dose": [11, 12, 13, 17, 18, 18, 18], "at_400_°C_where_the_cycles_give_no_growth": {"left_on_each_nm2": {"CCHCCHC*": 2.0, "CCHCHC*": 1.5, "CHCCHC*": 0.41, "C2*": 0.083}, "most_limiting_step": "C2H2* → C2H2(g), in the dose and purge of CH3CH(CH3)OH. Its barrier on the bare face is 2.99 eV. Made ten times faster both ways, it raises the growth a few cycles later from 0.0054 to 0.012, the most of 14 tried that pile up no residue. Over the last 20 of 200 more cycles the mean growth is 0.013 with that haste, and 0.0054 without."}}, "optB88-vdW": {"outcomes": {"50 to 500 °C": "no growth of Ni, with solid C favoured", "525 to 650 °C": "unlimited growth, with solid C favoured"}, "°C": [100, 150, 200, 250, 300, 350, 400], "Ni in a cycle": [0, 0, 0, 0, 0, 0, 0.0096], "Ni from the precursor alone, with no sink for its carbon": [0, 0.0061, 0, 0, 0, 0, 0], "Ni from the precursor alone, if its residues can form solids, and its carbon graphite, with no barrier": [0, 0.0061, 0, 0, 2.7, 14, 260], "C left in broken ligands by its first dose": [12, 13, 16, 16, 17, 17, 17], "at_400_°C_where_the_cycles_give_no_growth": {"left_on_each_nm2": {"CCHCHC*": 1.8, "CCHCCHC*": 1.8, "CHCCHC*": 0.27, "C2*": 0.081}, "most_limiting_step": "Ni(CH2CHCH2)(Cp)* → Ni(CH2CHCH)(Cp)* + H*, in the dose and purge of Ni(CH2CHCH2)Cp. Its barrier on the bare face is 0.55 eV. Made ten times faster both ways, it raises the growth a few cycles later from 0.0096 to 0.024, the most of 23 tried that pile up no residue. Over the last 20 of 200 more cycles the mean growth is 0.022 with that haste, and 0.0096 without."}}, "RPBE": {"outcomes": {"50 to 650 °C": "no growth of Ni"}, "°C": [100, 150, 200, 250, 300, 350, 400], "Ni in a cycle": [0, 0, 0, 0, 0, 0, 0], "Ni from the precursor alone, with no sink for its carbon": [0, 0, 0, 0, 0, 0, 0], "Ni from the precursor alone, if its residues can form solids, and its carbon graphite, with no barrier": [0, 0, 0, 0, 0, 0, 0], "C left in broken ligands by its first dose": [0, 0, 0, 0, 0, 0, 0], "at_400_°C_where_the_cycles_give_no_growth": {"left_on_each_nm2": {}, "most_limiting_step": "Ni(CH2CHCH2)(Cp)* → Ni(cyclo[CCHCHCHCH])(CH2CHCH2)* + H*, in the dose and purge of Ni(CH2CHCH2)Cp. Its barrier on the bare face is 0.42 eV. Made ten times faster both ways, it raises the growth a few cycles later from 1e-05 to 7e-05, the most of 37 tried that pile up no residue. Over the last 20 of 200 more cycles the mean growth is 6.9e-05 with that haste, and 1e-05 without."}}, "rev-vdW-DF2, if every adsorbate crowds every other": {"50 to 500 °C": "no growth of Ni, with solid C favoured", "525 to 650 °C": "unlimited growth, with solid C favoured"}}, "one_simulated_cycle": {"about": "Cycle 100 of rev-vdW-DF2's simulation at 400 °C, on each nm². Only the largest amounts are given.", "doses": [{"dose": "Ni(CH2CHCH2)Cp", "gases_given_off_less_taken_up": {"C2H2(g)": 0.0088}, "left_after_its_purge": {"CCHCCHC*": 1.7, "CCHCHC*": 1.6, "CHCCHC*": 0.59}}, {"dose": "CH3CH(CH3)OH", "gases_given_off_less_taken_up": {"C2H2(g)": 0.0092}, "left_after_its_purge": {"CCHCCHC*": 1.8, "CCHCHC*": 1.6, "CHCCHC*": 0.58}}]}, "simulated_window_up_to_400_°C": {"rev-vdW-DF2": "none", "r²SCAN+rVV10": "none", "optB88-vdW": "none", "RPBE": "none", "agreement": "No functional has one.", "rev-vdW-DF2, if every adsorbate crowds every other": "none"}}